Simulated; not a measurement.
{"formula": "SrCa3(CO3)4", "space_group": "R32", "property": "relaxed structure and formation energy", "method": {"name": "r²SCAN", "program": "dft", "known_error": "On oxides and halides in our tests, it missed measured formation enthalpies by 0.07 eV per atom and volumes by 1% on average. Its competing phases and elements may have used one too. Put on one zero, their energies agreed within 0.13 meV per atom in nine of ten, but about one magnetic run in fifty ended in another state."}, "notes": ["A learned potential took the relaxation's first steps, and DFT finished it. No distortion of lower symmetry was looked for, except any that an order of spins or orbitals brings, so the crystal may be unstable against one.", "The hull is built from a list of measured and predicted phases of these elements, in the same method. Most of those were relaxed by a learned potential and then loosely by DFT, which in a few left the potential's cell as it was.", "A label such as C1 counts that element's sites, in the structure's order.", "Our list of phases has no other structure of this formula, so none was compared.", "The gap in r²SCAN is typically 20 to 30% too narrow, by our tests."], "values": {"formation_energy_eV_per_atom": -2.422, "energy_above_hull_meV_per_atom": 19, "cohesive_energy_eV_per_atom": 6.05, "band_gap_eV": 5.55, "gap_is_direct": false, "least_direct_gap_eV": 5.61, "density_g_per_cm3": 2.86, "volume_Å3_per_atom": 13.01, "magnetic_order": "none", "dimensions_of_bonding": 3, "is_polar": false, "nearest_neighbours_Å": {"C–O": 1.28, "Ca–O": 2.31, "Sr–O": 2.56}, "neighbours": {"Sr": "6 O at 2.56 Å [SrO₆ trigonal prism; 6 more O at 3.41 Å]", "Ca": "6 O (2 at 2.31, 2 at 2.35 and 2 at 2.36 Å) [CaO₆ octahedron, angles 74 to 104°]", "C1 and C2": "3 O at 1.28 to 1.29 Å", "O1 and O2": "1 C at 1.29 Å and 2 Ca at 2.35 to 2.36 Å", "O3": "1 C at 1.28 Å, 1 Ca at 2.31 Å and 1 Sr at 2.56 Å"}, "shortest_distances_of_other_pairs_Å": {"Ca–Ca": 3.75}, "lowest_mixture_of_other_formulas": [{"formula": "CaCO3", "space_group": "R-3c", "share_of_atoms": 0.75, "formation_energy_eV_per_atom": -2.433, "structure_is_from": "the Materials Project"}, {"formula": "SrCO3", "space_group": "Pnma", "share_of_atoms": 0.25, "formation_energy_eV_per_atom": -2.464, "structure_is_from": "the Materials Project"}], "energy_above_that_mixture_meV_per_atom": 19}, "structure": {"cell": {"a": 10.159, "c": 8.736}, "sites": [["Sr", "3a", 0, 0, 0], ["Ca", "9d", 0.5324, 0, 0], ["C", "3b", 0, 0, 0.5], ["C", "9e", 0.466, 0, 0.5], ["O", "9e", 0.5929, 0, 0.5], ["O", "9e", 0.8735, 0, 0.5], ["O", "18f", 0.0072, 0.2064, 0.8262]], "relaxed_in": "r²SCAN", "before_relaxation": {"source": "a calculated one from the Alexandria database", "space_group": "R32", "cell": {"a": 10.257, "c": 8.859}, "sites": [["Sr", "3a", 0, 0, 0], ["Ca", "9d", 0.5318, 0, 0], ["C", "3b", 0, 0, 0.5], ["C", "9e", 0.4669, 0, 0.5], ["O", "9e", 0.5939, 0, 0.5], ["O", "9e", 0.8735, 0, 0.5], ["O", "18f", 0.008, 0.2063, 0.8259]]}}, "notes_on_the_results": {"notes": ["Through its 6 O, Sr shares corners with 6 Ca and 6 C. Through its 6 O, Ca shares edges with 2 Ca, and corners with 2 Sr and 6 C. Through its 3 O, C1 shares corners with 6 Ca. Through its 3 O, C2 shares corners with 2 Sr and 4 Ca.", "The formation energy is relative to fcc Sr (ferromagnetic in r²SCAN, unlike the real metal; the moments lower that metal by about 8 meV per Sr atom), fcc Ca, graphite and O₂ molecules.", "No moments survive from a start with parallel spins.", "The band gap is indirect, from Γ to a point near k = (0, 0, 0.54). The least direct gap lies at a point near k = (0, 0, 0.23). Here k is in the reciprocal axes of the conventional cell."]}, "run_times": {"relaxation_and_ground_state": ["The learned potential PET-MAD, first guess at the structure, which DFT may not use (20 atoms): 12 s on 4 vCPUs (Intel Xeon).", "r²SCAN single point, 2 runs (20 atoms): 20 s (54 k-points, spin-polarised) and 23 s (160 k-points) on 4 vCPUs (AMD EPYC).", "r²SCAN relaxation (20 atoms, 54 k-points, 5 steps): 11 s on 16 vCPUs (AMD EPYC).", "r²SCAN single point with band energies (20 atoms, 54 k-points, bands at 45 k-points): 11 s on 16 vCPUs (AMD EPYC).", "r²SCAN single point with band energies (20 atoms, 54 k-points, bands at 17 k-points): 19 s on 4 vCPUs (AMD EPYC).", "Together these used 11 vCPU-minutes."]}}